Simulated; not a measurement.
{"step": "SiCl4* → SiCl3* + Cl*", "face": "CsCl-type RuSi(110)", "about": "Part of a network of reactions for the thermal atomic layer deposition of RuSi on itself. The slab was cut from the crystal at rev-vdW-DF2's lattice (a = 2.931 Å), and is 6.3 Å thick, with its lowest 50% of atoms held and Ru and Si outermost. In rev-vdW-DF2 it had the lowest surface energy of 8 endings of 5 low-index faces that aren't polar, each in its smallest cell, at chemical potentials midway between those of the film's equilibria with its two neighbouring solids. In rev-vdW-DF2's tests of this slab with Cl, CO and an adatom, a finer k-mesh than the energies' moved an energy of adsorption by up to 0.03 eV (1.5%), a wider cell (where the site was the same) by 0.02 eV (1.1%), and more held layers by 0.04 eV (2.2%), where the percentages are of those energies' mean size. The film is taken to be this form of the crystal, though it may grow in another, or be amorphous.", "method": "Plane-wave PAW DFT in our DFT code. rev-vdW-DF2 made the structures and vibrations, from starts that learned potentials proposed, and r²SCAN+rVV10, optB88-vdW and RPBE are single points on those structures. optB88-vdW is close kin to rev-vdW-DF2, so their agreement shows little. RPBE has no dispersion, so it binds large fragments too weakly, to the slab and to each other. A star marks what is adsorbed. Energies are electronic, with no zero-point energy unless they say so. PET-MAD ran with D3 dispersion. The slab is Ru32Si32, with its lowest 32 atoms held, in a cell of 0.97 nm² by 27.5 Å, with a dipole correction. Its k-mesh is 2×2 shifted for structures and 3×3 for energies, which are extrapolated from a Gaussian smearing of 0.2 eV. Each energy had a search for lower electronic states. rev-vdW-DF2's also tested for a magnet, and the other methods have spin only where it found one. In a bond or a structure the slab's atoms are marked (s) and the layer's (l), and z is from the slab's highest atom under the layer alone. Atoms count as bonded within 1.22 times the sum of their covalent radii plus 0.1 Å, and hollows of different stacking aren't told apart. Wavenumbers are with the slab held still, so by the reduced mass the stretch of a bond to one of its atoms is too low, by up to about half where that atom is much the lighter. The layer is held still too, so the stretch of a heavy atom's bond to one of its light atoms can be several times too low. The layer's copies are spectators, and whatever the equation names is added to them. Every structure has that same count, which stay whole on the slab but are arranged anew, and its energy is taken against the layer alone, as its own search arranged it, which needn't be the lowest way. What is added can squeeze the spectators into the rest of a small cell, which can cost more than on a wide face at this coverage. Only a metal atom that is added, bare or in a complex, may bond to spectators, and not if one of its ligands is their like. Any other bond to one counts as another species, and so as another step. Whether such a layer would form, or last at a process's temperature, isn't tested here. Each reactant and product is at its lowest found, in a cell of its own with the whole layer. But SiCl4* was sought by landing the free molecule, so a lower form may lie behind a barrier. A path may pass through such a form, and the values still count from the given one.", "the_layer_alone_in_rev-vdW-DF2": {"copies_by_their_bonds": {"O to 2 Si": 6, "O to 2 Ru and 1 Si": 4, "O to 1 Ru and 2 Si": 2}, "it_rebuilds_the_face": "It moves atoms of the slab by up to about 1.5 Å."}, "search": "The learned potential PET-MAD began 36 scans and 80 guesses with the bonds half made, tried tops in 96 further arrangements of the spectators, and refined the lowest. DFT tried 1 of its lowest paths, and a lower one may exist. Moves between sites, of the spectators too, are taken to be faster than the step.", "known_errors": ["Against 15 barriers of small molecules on Ru, Rh, Ir and NiAl, derived from measurements (three are those of functionals that match molecular beams, one of them RPBE), the mean absolute error was 0.41 eV (46% of the mean size) in rev-vdW-DF2, 0.50 (55%) in r²SCAN+rVV10, 0.35 (39%) in optB88-vdW and 0.16 (18%) in RPBE. On average rev-vdW-DF2 put the 7 from the gas 0.56 eV (77%) too low, the 5 splittings on the surface 0.29 eV (31%) too low and the 3 recombinations 0.28 eV (22%) too high. In rev-vdW-DF2, 29 differences between them of over 0.2 eV (0.87 on average) were 58% off, and 86% had the right sign. So rev-vdW-DF2 missed our pass mark (0.2 eV and 25%, with differences under 50% off and 85% right in sign). RPBE met it. Trends between faces are barely tested. No measured case had a halogen, a precursor or a large ligand, or was on Mo or a silicide.", "That check is of clean faces. Among spectators only two values were checked, water's binding among O on Ru and CO's barrier to burning among O on Rh (with 0.44 of a layer, against the measured 0.5), and the mean absolute error was 0.18 eV (20% of the mean size) in rev-vdW-DF2, 0.33 (37%) in r²SCAN+rVV10, 0.18 (21%) in optB88-vdW and 0.27 (30%) in RPBE. These are too few for a pass.", "A lower arrangement may exist. A fragment that is no step's reactant has seldom had such a start.", "Of 161 random states and tops on covered faces, a search twice as long from another seed found one lower by over 0.1 eV for 29 (18%), by 1.12 eV at most, and only a higher one for 25. It found one for 1 of the 2 that had none.", "In 14 random cases with no spin in the narrower cells, VASP's r²SCAN+rVV10 gave the saddles' heights over their two ends within 0.008 eV of this program's on average (1.0% of their mean size), and 0.04 eV at worst."], "outcome": "On the lowest proposed path DFT couldn't converge this step's saddle, so the barrier is only an estimate, which may be too high or too low. The top is no stationary point: DFT relaxed it with its reacting coordinates held where PET-MAD's path was highest, and with springs on any other bond within the adsorbate that was about to part. Its distances from the slab were held too, as a first relaxation slid away from that point or was otherwise unsound. ", "top_above_the_reactants_eV": {"clean": {"rev-vdW-DF2": 0.64, "r²SCAN+rVV10": 0.72, "optB88-vdW": 0.72, "RPBE": 1.11}}, "top_above_the_free_molecule_eV": {"clean": {"rev-vdW-DF2": 0.22, "r²SCAN+rVV10": 0.19, "optB88-vdW": 0.21, "RPBE": 1.51}}, "in_rev-vdW-DF2": {"apart": {"SiCl4*": "it lies clear of the slab", "Cl*": "Cl to 1 Si"}, "at_the_top": {"bonds_to_the_slab_Å": {"Cl1–Si(s)": [2.33], "Cl1–Ru(s)": [2.72]}, "own_bonds_Å": {"Si2–Cl3": 2.06, "Si2–Cl4": 2.08, "Si2–Cl5": 2.06}, "bader_charge_e": -0.54, "bader_charges_e": {"Cl1": -0.56, "Si2": 2.1, "Cl3": -0.69, "Cl4": -0.69, "Cl5": -0.7}, "work_function_eV": {"the_layer_alone": 5.54, "with_it": 5.36}, "moment_of_the_cell_μB": 0.99, "wavenumbers_cm-1": "14i 22 34 38 52 79 104 135 153 159 202 221 425 530 558", "to_the_nearest_spectators_Å": ["Cl1–O(l) 2.99", "Cl1–O(l) 3.10", "Cl4–O(l) 3.20"], "structure_Å": "Cl1 0.00 0.00 0.89; Si2 1.38 -1.96 4.00; Cl3 0.62 -3.31 2.65; Cl4 2.86 -0.79 3.13; Cl5 2.23 -2.95 5.60; Si(s) 1.01 1.02 -0.94; Ru(s) -1.45 0.47 -1.36; O(l) 2.08 2.00 0.14; O(l) -2.78 1.34 0.59; O(l) 2.95 -0.91 -0.07"}}, "notes": ["On the clean face, the reactants are still whole on both sides of the saddle, so it only changes how they're bound. ", "In RPBE the reactant lies above the free molecule at this structure, so barriers and rates from that state mean little there."], "doubts": ["Some of these results are doubtful; see the notes after them."], "notes_on_the_results": {"doubts": ["SiCl4*, with the layer, moves an atom of the slab by about 1.89 Å, so it doesn't simply lie on the face as that was cut.", "In rev-vdW-DF2 1 of 7 starts of SiCl4* didn't stay as they were. The lowest of those moved an atom of the surface by 2.4 Å, 0.18 eV below the given state, which may be short-lived.", "Cl*, with the layer, moves an atom of the slab by about 1.94 Å, so it doesn't simply lie on the face as that was cut.", "In rev-vdW-DF2 2 of 3 starts of Cl* didn't stay as they were. The lowest of those moved an atom of the surface by 2.2 Å, 0.08 eV above the given state.", "The top, with the layer, moves an atom of the slab by about 1.94 Å, so it doesn't simply lie on the face as that was cut.", "The top is taken against the reactant's rearranged layer too."]}, "run_times": ["a search for a fragment's layers with the learned potential PET-MAD (84 atoms): 2,364 s on 16 vCPUs (AMD EPYC).", "anneals by molecular dynamics, and relaxations with a learned potential, and not DFT (76 atoms): 105 s on one shared H100.", "relaxations with a learned potential, and not DFT (76 atoms): 3 s on one shared H100.", "rev-vdW-DF2 relaxation of a slab in our DFT code, 4 runs (76 atoms): 86 to 119 s each on 16 vCPUs (AMD EPYC).", "rev-vdW-DF2 single point on a slab in our DFT code, with a search for lower electronic states, 7 runs (76 to 81 atoms): 17 to 591 s each on 16 vCPUs (AMD EPYC, Intel Xeon).", "a search for a fragment's poses with the learned potential PET-MAD (69 atoms): 514 s on 16 vCPUs (AMD EPYC).", "a search for a step's saddles with the learned potential PET-MAD, 2 runs (69 to 81 atoms): 1,446 to 2,121 s each on 16 vCPUs (AMD EPYC, Intel Xeon).", "a search for a fragment's poses among spectators with the learned potential PET-MAD (81 atoms): 496 s on 16 vCPUs (AMD EPYC).", "rev-vdW-DF2 search for a saddle and its ends in our DFT code, with the learned potential PET-MAD choosing the steps, 2 runs (81 atoms): 2,676 to 7,072 s each on 16 vCPUs (Intel Xeon).", "r²SCAN+rVV10 single point on a slab in our DFT code, with a search for lower electronic states, 4 runs (76 to 81 atoms): 123 to 441 s each on 16 vCPUs (AMD EPYC, Intel Xeon).", "optB88-vdW single point on a slab in our DFT code, with a search for lower electronic states, 4 runs (76 to 81 atoms): 35 to 326 s each on 16 vCPUs (AMD EPYC, Intel Xeon).", "RPBE single point on a slab in our DFT code, with a search for lower electronic states, 4 runs (76 to 81 atoms): 49 to 288 s each on 16 vCPUs (Intel Xeon).", "rev-vdW-DF2 relaxation of a held top in our DFT code, with the learned potential PET-MAD choosing the steps, 2 runs (81 atoms): 231 to 352 s each on 16 vCPUs (AMD EPYC, Intel Xeon).", "rev-vdW-DF2 force constants of an adsorbate by finite differences in our DFT code, 2 runs (81 atoms): 403 to 527 s each on 16 vCPUs (AMD EPYC)."]}